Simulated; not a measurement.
{"series": "Core levels after adsorption of compounds of Ta on amorphous HfO₂ with 6.7 OH per nm²", "what_changes": "the ligands", "about": "These values are gathered from the members' own records, and the series may have further members that aren't given here. A pair of members is compared in the methods that have both. The methods disagree on it if two put it in opposite orders, each by more than any stated margin, and it's otherwise too close to tell if one is within that margin. Signs are counted likewise. A percentage is null where the mean size is within the margin. Agreement between methods doesn't show that they're right.", "quantities": [{"quantity": "Ta 4f7/2 binding energy from the clean face's vacuum level, in eV", "methods_and_checks": ["Plane-wave PAW DFT in VASP 6.6.1, as the difference of total energies with and without a core hole, corrected on a surface for the hole's periodic images. Each functional takes the same structure, which r²SCAN+rVV10 in our DFT code relaxed, mostly from a learned potential's proposal. Each element's binding energies are tied to one measured line, so the functionals' agreement on their size shows little, and it's their changes between members that test them. The runs have a frozen core, and on our test molecules r²SCAN's 2p shifts of Al, Si, P and S were on average 6 to 7% larger than all-electron PySCF's, by up to 0.6 eV, and some metals' were off by as large a share or more. A small shift whose initial- and final-state parts nearly cancel can be off by a larger one. A member with unlike atoms of an element gives the sort that its note names. Unless the quantity names an element, that atom can be of another element from one member to the next, as the one that binds comes first. Outside metals each face has its own zero, its vacuum level, so a change of binding energy between faces includes that of their potentials, and spectra wouldn't show it as it stands. Members can differ in their site and coverage, and their own records have the known errors."], "members": [{"member": "TaF5", "note": "4f7/2 of Ta in TaF5, bonded to 5 F, and to 2 O of the surface; its own record has a doubt; its sort is unchecked against measurements. Its energy was slow to settle, probably as electrons drifted into a level that the hole pulls down, so every functional's value may include some or all of that transfer.", "r²SCAN": 32.68, "HSE06": 32.86, "PBEsol": 32.02}, {"member": "TaCl5", "note": "4f7/2 of Ta in TaCl5, bonded to 5 Cl, and to O of the surface; its sort is unchecked against measurements", "r²SCAN": 31.18, "HSE06": 31.25, "PBEsol": 30.55}, {"member": "Ta(NMe2)5", "note": "4f7/2 of Ta in Ta(NMe2)5, bonded to 5 N, and to O of the surface; its sort is unchecked against measurements", "r²SCAN": 29.4, "HSE06": 29.43, "PBEsol": 28.83}], "agreement": {"margin": 0.1, "all methods": {"on_each_member's_sign": {"agree": 3, "disagree": 0}, "on_each_pair's_order": {"agree": 3, "disagree": 0}}, "HSE06 against r²SCAN": {"on_each_member's_sign": {"agree": 3, "disagree": 0}, "on_each_pair's_order": {"agree": 3, "disagree": 0}, "mean_difference": 0.0933, "mean_absolute_difference_as_percent_of_the_mean_size": 0.3, "mean_absolute_difference_in_changes_between_members_as_percent_of_their_mean_size": 4.6}, "PBEsol against r²SCAN": {"on_each_member's_sign": {"agree": 3, "disagree": 0}, "on_each_pair's_order": {"agree": 3, "disagree": 0}, "mean_difference": -0.62, "mean_absolute_difference_as_percent_of_the_mean_size": 2.0, "mean_absolute_difference_in_changes_between_members_as_percent_of_their_mean_size": 2.7}}}, {"quantity": "shift of the named atom's line from the free molecule's, in eV", "methods_and_checks": ["Plane-wave PAW DFT in VASP 6.6.1, as the difference of total energies with and without a core hole, corrected on a surface for the hole's periodic images. Each functional takes the same structure, which r²SCAN+rVV10 in our DFT code relaxed, mostly from a learned potential's proposal. Each element's binding energies are tied to one measured line, so the functionals' agreement on their size shows little, and it's their changes between members that test them. The runs have a frozen core, and on our test molecules r²SCAN's 2p shifts of Al, Si, P and S were on average 6 to 7% larger than all-electron PySCF's, by up to 0.6 eV, and some metals' were off by as large a share or more. A small shift whose initial- and final-state parts nearly cancel can be off by a larger one. A member with unlike atoms of an element gives the sort that its note names. Unless the quantity names an element, that atom can be of another element from one member to the next, as the one that binds comes first. Outside metals each face has its own zero, its vacuum level, so a change of binding energy between faces includes that of their potentials, and spectra wouldn't show it as it stands. Members can differ in their site and coverage, and their own records have the known errors."], "members": [{"member": "TaF5", "note": "4f7/2 of Ta in TaF5, bonded to 5 F, and to 2 O of the surface; counted from free TaF5's Ta bonded to 5 F; its own record has a doubt; its sort is unchecked against measurements. Its energy was slow to settle, probably as electrons drifted into a level that the hole pulls down, so every functional's value may include some or all of that transfer.", "r²SCAN": -3.3, "HSE06": -3.28, "PBEsol": -3.31}, {"member": "TaCl5", "note": "4f7/2 of Ta in TaCl5, bonded to 5 Cl, and to O of the surface; counted from free TaCl5's Ta bonded to 5 Cl; its sort is unchecked against measurements", "r²SCAN": -2.67, "HSE06": -2.59, "PBEsol": -2.7}, {"member": "Ta(NMe2)5", "note": "4f7/2 of Ta in Ta(NMe2)5, bonded to 5 N, and to O of the surface; counted from free Ta(NMe2)5's Ta bonded to 5 N; its sort is unchecked against measurements", "r²SCAN": 0.02, "HSE06": 0.09, "PBEsol": -0.07}], "agreement": {"margin": 0.1, "all methods": {"on_each_member's_sign": {"agree": 2, "disagree": 0, "too_close_to_tell": 1}, "on_each_pair's_order": {"agree": 3, "disagree": 0}}, "HSE06 against r²SCAN": {"on_each_member's_sign": {"agree": 2, "disagree": 0, "too_close_to_tell": 1}, "on_each_pair's_order": {"agree": 3, "disagree": 0}, "mean_difference": 0.0567, "mean_absolute_difference_as_percent_of_the_mean_size": 2.8, "mean_absolute_difference_in_changes_between_members_as_percent_of_their_mean_size": 1.8}, "PBEsol against r²SCAN": {"on_each_member's_sign": {"agree": 2, "disagree": 0, "too_close_to_tell": 1}, "on_each_pair's_order": {"agree": 3, "disagree": 0}, "mean_difference": -0.0433, "mean_absolute_difference_as_percent_of_the_mean_size": 2.2, "mean_absolute_difference_in_changes_between_members_as_percent_of_their_mean_size": 2.4}}}, {"quantity": "shift from the substrate's own line, of a surface atom that the species has changed, in eV", "methods_and_checks": ["Plane-wave PAW DFT in VASP 6.6.1, as the difference of total energies with and without a core hole, corrected on a surface for the hole's periodic images. Each functional takes the same structure, which r²SCAN+rVV10 in our DFT code relaxed, mostly from a learned potential's proposal. Each element's binding energies are tied to one measured line, so the functionals' agreement on their size shows little, and it's their changes between members that test them. The runs have a frozen core, and on our test molecules r²SCAN's 2p shifts of Al, Si, P and S were on average 6 to 7% larger than all-electron PySCF's, by up to 0.6 eV, and some metals' were off by as large a share or more. A small shift whose initial- and final-state parts nearly cancel can be off by a larger one. A member with unlike atoms of an element gives the sort that its note names. Unless the quantity names an element, that atom can be of another element from one member to the next, as the one that binds comes first. Outside metals each face has its own zero, its vacuum level, so a change of binding energy between faces includes that of their potentials, and spectra wouldn't show it as it stands. Members can differ in their site and coverage, and their own records have the known errors."], "members": [{"member": "TaF5", "note": "4f7/2 of surface Hf bonded to 6 O, and to F of the species; its sort is unchecked against measurements", "r²SCAN": 0.26, "HSE06": 0.28, "PBEsol": 0.23}, {"member": "TaCl5", "note": "4f7/2 of surface Hf bonded to 6 O, and to Cl of the species; its sort is unchecked against measurements", "r²SCAN": 0.75, "HSE06": 0.81, "PBEsol": 0.66}, {"member": "Ta(NMe2)5", "note": "4f7/2 of surface Hf bonded to 6 O, and to N of the species; its sort is unchecked against measurements", "r²SCAN": 0.54, "HSE06": 0.61, "PBEsol": 0.46}], "agreement": {"margin": 0.1, "all methods": {"on_each_member's_sign": {"agree": 3, "disagree": 0}, "on_each_pair's_order": {"agree": 3, "disagree": 0}}, "HSE06 against r²SCAN": {"on_each_member's_sign": {"agree": 3, "disagree": 0}, "on_each_pair's_order": {"agree": 3, "disagree": 0}, "mean_difference": 0.05, "mean_absolute_difference_as_percent_of_the_mean_size": 9.7, "mean_absolute_difference_in_changes_between_members_as_percent_of_their_mean_size": 10.2}, "PBEsol against r²SCAN": {"on_each_member's_sign": {"agree": 3, "disagree": 0}, "on_each_pair's_order": {"agree": 3, "disagree": 0}, "mean_difference": -0.0667, "mean_absolute_difference_as_percent_of_the_mean_size": 12.9, "mean_absolute_difference_in_changes_between_members_as_percent_of_their_mean_size": 12.2}}}]}